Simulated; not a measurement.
{"formula": "SrP2O6", "space_group": "P2_1/c", "property": "surface energy and band edges", "of": {"face": "(0 0 1)", "termination": "Sr, with O at 1.04 Å beneath it as cut"}, "method": {"name": "r²SCAN on a slab, with HSE06 for the band edges that are marked so", "program": "dft", "known_error": "In our tests on ten faces, ionisation energies were on average 0.4 eV off in HSE06 and 0.8 in r²SCAN, and up to 1.1 and 1.7 too low (MgO), and seven faces' affinities 0.3 and 0.4 eV off on average, and up to 0.9 and 1.2; the surface energy is untested."}, "notes": ["The band edges are the crystal's own, and leave out the face's states in the gap.", "The cut breaks 16.3 Sr–O (2.54 to 2.92 Å) bonds per nm², for the two new faces together.", "The slab is bare and stoichiometric. A learned potential (PET-OMat) chose its cut and starting positions, from which r²SCAN relaxed it, with its middle held. A reconstruction may have been missed.", "The remaining notes are on the crystal's structure and ground state.", "The gap in r²SCAN is typically 20 to 30% too narrow, by our tests."], "caution": "Some of these results are doubtful; see the notes after them.", "structure": {"cell": {"a": 4.505, "b": 10.923, "c": 10.41, "beta": 91.67}, "sites": [["Sr", "4e", 0.0294, 0.1926, 0.0138], ["P", "4e", 0.0698, 0.5125, 0.7834], ["P", "4e", 0.4358, 0.6519, 0.2071], ["O", "4e", 0.0175, 0.121, 0.6431], ["O", "4e", 0.0411, 0.5141, 0.6398], ["O", "4e", 0.1012, 0.6109, 0.1693], ["O", "4e", 0.395, 0.0279, 0.3306], ["O", "4e", 0.4695, 0.6732, 0.348], ["O", "4e", 0.4985, 0.2485, 0.8858]], "relaxed_in": "r²SCAN", "starting_structure": "a calculated one from the Materials Project", "slab": {"atoms": 72, "thickness_A": 20.8, "surface_cell": {"a": 4.5, "b": 10.92, "gamma": 90.0}}}, "values": {"surface_energy_J_per_m2": 0.92, "ionisation_energy_eV": 5.73, "electron_affinity_eV": -0.58, "ionisation_energy_hse06_eV": 6.6, "electron_affinity_hse06_eV": -0.89, "gap_at_face_eV": 3.57, "filled_surface_states_above_valence_top_eV": 1.01, "empty_surface_states_below_conduction_bottom_eV": 1.73, "tensile_surface_stress_averaged_over_directions_N_per_m": -0.6, "outer_atoms_move_out_from_slab_middle_A": {"Sr": -0.49}}, "ground_state": {"method": "r²SCAN", "program": "dft", "energy_above_hull_meV_per_atom": 7, "magnetic_order": "none"}, "notes_on_the_results": {"notes": ["The lowest of the face's empty states lies only 1.15 eV under the vacuum level, and so may reach well outside the face.", "The gap is wider than any in our tests, so the band edges may be off by more than in those.", "The remaining notes are on the crystal's structure and ground state.", "The crystal lies 7 meV per atom above another structure of this formula, a measured one (COD 8104077) in space group P2_1/c too but with its atoms arranged differently."]}, "run_times": {"this_property": ["The learned potential PET-OMat, first guess at the structure, which DFT may not use (36 atoms): 14 s on 4 vCPUs (AMD EPYC).", "The learned potential PET-OMat, screening and relaxations of candidate slabs, 4 runs: from 2.2 min (at most 128 atoms, 1 face) to 18 min (at most 128 atoms, 13 faces) on 16 vCPUs, summing to 30 min.", "r²SCAN relaxation in a fixed cell, 8 runs (8 k-points, cell with vacuum): from 22 s (36 atoms, 7 steps) to 1.9 min (108 atoms, 12 steps) on 16 vCPUs (AMD EPYC), summing to 7.3 min.", "r²SCAN single point, 15 runs: from 8 s (36 atoms, 30 k-points) to 53 s (108 atoms, 10 k-points, cell with vacuum) on 16 vCPUs (AMD EPYC), summing to 4.9 min.", "r²SCAN single point with band energies, 4 runs (10 k-points, bands at 22 k-points, cell with vacuum): from 45 s (72 atoms) to 1.9 min (108 atoms) on 16 vCPUs (AMD EPYC), summing to 5.5 min.", "r²SCAN single point with band energies (36 atoms, 12 k-points, bands at 1 k-point): 17 s on 4 vCPUs (AMD EPYC).", "HSE06 single point, 5 runs: from 22 s (36 atoms, 12 k-points) to 85 s (72 atoms, 3 k-points, cell with vacuum) on 16 vCPUs (AMD EPYC), summing to 4.1 min.", "Together these used 14 vCPU-hours.", "These runs were for 4 cuts of its faces together."]}}